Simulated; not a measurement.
{"defect": "interstitial O", "place": "1.4 Å from the electrode's outer plane at interface 2", "stack": "amorphous SiO₂ between Mo(110) electrodes with 1.8 more O per nm²", "series": ["Interstitial O, in a stack of amorphous SiO₂ between Mo(110) electrodes with 1.8 more O per nm², by its depth", "Interstitial O at the interface, for amorphous SiO₂ between electrodes, by the electrode", "Interstitials at interface 2, in a stack of amorphous SiO₂ between Mo(110) electrodes with 1.8 more O per nm², by the element"], "model": "The clean cell has 210 atoms and an area of 112 Å², with sides of 10.3 and 10.9 Å. It repeats the electrode and the oxide with no vacuum, so it's a shorted capacitor with two interfaces, whose outer planes of metal are 19.5 Å apart. The electrode is 5 atomic planes of bcc Mo(110). It has r²SCAN's lattice. The oxide has 2 O atoms beyond its formula for each interface. The learned potential PET-MAD melted the oxide and cooled it over 19 ps to its bulk's density, with springs that kept the electrode whole, the silica fully bonded and the layers from mixing. r²SCAN took the lowest of 2 such stacks, tried 14 local disturbances on it (none of the last round lowered it by over 0.06 eV), and relaxed its atoms and period. It is one model, and a real interface has many structures. A barrier comes from a straight line through the oxide's inner potentials, extended towards the metal, though in a glass they can bend. ", "method": "Plane-wave PAW DFT, with waves that fade out about a cutoff of 510 eV and end at 561, a shifted 2×2×1 k-mesh and 0.2 eV of Gaussian smearing, extrapolated to none. The meta-GGA r²SCAN relaxed all the atoms. The screened hybrid HSE06, the meta-GGA LAK and the GGA PBEsol are single points on its structures. Each functional's last run had a search for lower electronic states, and a free spin unless a note says otherwise. A hybrid gives the oxide the widest gap of these, and is the least suited to the metal. The learned potential PET-MAD tried it in 14 voids of this region, and relaxed 30 more starts around the best. r²SCAN relaxed 5 of the resulting forms. Before r²SCAN's lowest form was chosen, another learned potential relaxed 64 distortions of the best so far, and r²SCAN relaxed 3 of the new forms that it gave. The lattice is the clean stack's. Every formation energy includes r²SCAN's step to a 4×4×1 mesh, which is +0.03 eV. The oxide's band edges are its bulk's in the same functional, lined up by the potential at its inner atoms. A glass's lie in the tails of its bands. The cell is neutral, so any charge on the defect comes from the electrodes, whose Fermi level sets it. Every value is for this cell's 8.9 × 10¹³ defects per cm², with no correction to a lone defect. Inside the oxide that density favours smaller charges, lowers a positive defect's levels and raises a negative one's. No value has vibrations or temperature.", "known_errors": "Against 10 measured barriers for electrons, in stacks with stoichiometric interfaces, HSE06 was 1.34 eV off on average (42% of their size), mostly too low. That failed our check, as it did no better between like cases than predicting no change. Against 8 measured barriers for electrons, in stacks with oxidised interfaces, HSE06 was 0.80 eV off on average (25% of their size), mostly too low. That failed our check, as it did no better between like cases than predicting no change. A defect's shift of the barrier had the measured sign in 9 of 9 cases in HSE06, as a median over sites, though 7 of those medians were under 0.1 eV. No formation energy or size of a shift was checked. Where this model's barriers differ from a real gate's, a defect inside the oxide can take another charge there, and its energy differs by about its charge times that. In r²SCAN, doubling the cell's area (at one k-point) lowered the formation energies of charged defects inside the oxide by 0.07 to 0.21 eV in HfO₂ (four cases, averaging 3.5% of their mean size) and by 0.4 to 0.5 eV in SiO₂ (three, 23%). It moved two in amorphous Al₂O₃ by −0.1 and +0.7 eV, the second of which had rebuilt the small cell's glass, and two at an interface by up to 0.06 eV. A harder search, from other random starts, agreed within 0.02 eV in 22 of 23 sampled cases, and lowered one O vacancy in a glass by 1.4 eV (23%). Both used only PET-MAD. Further starts from another learned potential lowered 5 of 50 cases by over 0.1 eV, by a median of 0.4 eV (19%) and up to 4.8, and the method says whether this case had those. No search annealed, so a lower form can still be missed, above all in a glass.", "notes": ["In r²SCAN the bonding also changed over 5 Å from the defect (Mo7–O154 and Si86–O149), which is particular to this model, and the bands' shifts include that dipole."], "conventions": "A formation energy exchanges atoms with O₂ molecules. Edges and peaks count from the Fermi level, and the near atoms' places from the defect, with z rising through the oxide from interface 1 to 2. The barrier runs from the Fermi level to the oxide's conduction edge. The bands' shift fades towards a far electrode because the two are shorted. The barrier's shift follows that of the bands back to the nearer interface, and a positive one raises the electrode's effective work function. A peak is one in the density of Kohn–Sham states on the oxide's atoms near the defect, between −5 and +2.8 eV, and isn't a charge transition level. An orbital of both spins that lay wholly on those atoms would count as two states.", "formation_energy_eV": {"HSE06": -4.05, "LAK": -4.24, "r²SCAN": -4.23, "PBEsol": -3.83}, "electron_barrier_of_the_clean_interface_eV": {"HSE06": 2.9, "LAK": 2.32, "r²SCAN": 2.56, "PBEsol": 2.23}, "agreement_of_the_functionals": {"formation_energy": "the same sign in all, with a spread of 0.41 eV, or 10% of its mean size", "shift_of_the_barrier": "within 0.02 eV of zero in some, with a spread of 0.05 eV"}, "relaxed_structure": {"r²SCAN": {"bonds_angstrom": {"O211": {"Si138": 1.62, "Mo13": 2.07, "Mo12": 2.27, "Mo2": 2.47}}, "new_bonds_between_host_atoms_angstrom": {"Mo7–O154": 2.28, "Si86–O149": 1.86, "O124–Si138": 1.62}, "broken_bonds_angstrom": {"Mo1–O124": 3.72, "Mo6–O186": 3.04, "Mo9–Si138": 4.35, "Mo12–O124": 3.07, "Mo13–Si138": 3.33}, "largest_move_of_a_host_atom_angstrom": {"within 5 Å": 1.41, "beyond": 0.54}, "near_atoms_angstrom": {"O211": [0.0, 0.0, 0.0], "Si138": [0.76, 0.65, -1.27], "Mo13": [-1.0, 0.95, 1.54], "Mo12": [1.69, -0.08, 1.52], "Mo2": [-0.85, -1.96, 1.24], "O124": [1.94, -0.44, -1.53], "O111": [-0.23, 1.05, -2.47], "O112": [1.61, 2.02, -0.79], "O186": [-2.41, -1.82, -0.34], "Mo8": [1.44, 2.9, 1.4], "Mo1": [1.93, -2.68, 1.44], "O164": [0.98, -2.69, -2.33], "Mo18": [0.54, -0.91, 3.6], "Si170": [2.17, -1.64, -2.6], "Mo3": [-3.33, -1.06, 1.44], "Mo9": [-1.12, 3.46, 1.47], "O90": [-1.34, 3.33, -1.73]}}}, "other_minima_without_the_electronic_search": {"r²SCAN": [{"eV_higher": 0.22, "bonded_to": "two Mo and one Si"}, {"eV_higher": 0.31, "bonded_to": "three Mo"}, {"eV_higher": 0.36, "bonded_to": "two Si and one Mo"}, {"eV_higher": 0.78, "bonded_to": "two Mo and one Si"}]}, "electrons": {"HSE06": {"oxide_edges_nearest_the_defect_in_the_clean_stack_eV": {"valence": -4.58, "conduction": 2.9}, "those_edges_as_the_layer_of_defects_shifts_them_eV": {"valence": -4.67, "conduction": 2.8}, "peaks_that_it_adds_in_that_gap": "none found", "bader_electrons_gained_by_the_electrode": 0.19, "bader_charges": {"O211": -1.52, "Si138": 3.31, "Mo13": 0.25, "Mo12": 0.16, "Mo2": 0.4}, "their_changes_from_the_clean_stack": {"Si138": 1.95, "Mo13": 0.26, "Mo12": -0.15, "Mo2": 0.23}, "spin_on_the_near_atoms_muB": 0.0, "shift_of_the_oxide's_bands_eV_by_distance_from_that_interface": {"4 Å": -0.09, "7 Å": -0.01, "10 Å": -0.02, "13 Å": -0.04, "16 Å": -0.04}}, "LAK": {"oxide_edges_nearest_the_defect_in_the_clean_stack_eV": {"valence": -3.9, "conduction": 2.32}, "those_edges_as_the_layer_of_defects_shifts_them_eV": {"valence": -3.99, "conduction": 2.22}, "peaks_that_it_adds_in_that_gap": "none found", "bader_electrons_gained_by_the_electrode": 0.29, "bader_charges": {"O211": -1.53, "Si138": 3.36, "Mo13": 0.24, "Mo12": 0.14, "Mo2": 0.37}, "their_changes_from_the_clean_stack": {"Si138": 2.09, "Mo13": 0.19, "Mo12": -0.17, "Mo2": 0.23}, "spin_on_the_near_atoms_muB": 0.0, "shift_of_the_oxide's_bands_eV_by_distance_from_that_interface": {"4 Å": -0.1, "7 Å": -0.01, "10 Å": -0.02, "13 Å": -0.03, "16 Å": -0.04}}, "r²SCAN": {"oxide_edges_nearest_the_defect_in_the_clean_stack_eV": {"valence": -3.8, "conduction": 2.56}, "those_edges_as_the_layer_of_defects_shifts_them_eV": {"valence": -3.88, "conduction": 2.48}, "peaks_that_it_adds_in_that_gap": "none found", "bader_electrons_gained_by_the_electrode": 0.21, "bader_charges": {"O211": -1.51, "Si138": 3.33, "Mo13": 0.25, "Mo12": 0.16, "Mo2": 0.4}, "their_changes_from_the_clean_stack": {"Si138": 2.0, "Mo13": 0.24, "Mo12": -0.16, "Mo2": 0.23}, "spin_on_the_near_atoms_muB": 0.0, "shift_of_the_oxide's_bands_eV_by_distance_from_that_interface": {"4 Å": -0.08, "7 Å": 0.01, "10 Å": 0.0, "13 Å": -0.03, "16 Å": -0.03}}, "PBEsol": {"oxide_edges_nearest_the_defect_in_the_clean_stack_eV": {"valence": -3.4, "conduction": 2.23}, "those_edges_as_the_layer_of_defects_shifts_them_eV": {"valence": -3.46, "conduction": 2.17}, "peaks_that_it_adds_in_that_gap": "none found", "bader_electrons_gained_by_the_electrode": 0.14, "bader_charges": {"O211": -1.46, "Si138": 3.24, "Mo13": 0.24, "Mo12": 0.16, "Mo2": 0.4}, "their_changes_from_the_clean_stack": {"Si138": 1.87, "Mo13": 0.27, "Mo12": -0.14, "Mo2": 0.23}, "spin_on_the_near_atoms_muB": 0.0, "shift_of_the_oxide's_bands_eV_by_distance_from_that_interface": {"4 Å": -0.06, "7 Å": 0.02, "10 Å": 0.01, "13 Å": -0.02, "16 Å": -0.02}}}, "run_times": ["survey of an interstitial's places with the learned potential PET-MAD (211 atoms): 100 s on 16 vCPUs (Intel Xeon).", "search of the defect's forms with the learned potential PET-MAD (211 atoms): 220 s on 16 vCPUs (AMD EPYC).", "relaxation with r²SCAN, 10 runs (210 to 211 atoms): 91 to 392 s each on 16 vCPUs (AMD EPYC).", "single point with r²SCAN, 4 runs (210 to 211 atoms): 262 to 1,085 s each on 16 vCPUs (AMD EPYC, Intel Xeon).", "relaxations with a learned potential, and not DFT (211 atoms): 7 s on one shared H100.", "single point with HSE06, 2 runs (210 to 211 atoms): 189 to 191 s each on one H200.", "single point with LAK, 2 runs (210 to 211 atoms): 1,260 to 2,367 s each on 16 vCPUs (AMD EPYC).", "single point with PBEsol, 2 runs (210 to 211 atoms): 340 to 756 s each on 16 vCPUs (AMD EPYC)."]}